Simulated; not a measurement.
{"material": "amorphous Ta₅₁Al₄₉ oxide", "nominal_atomic_percent": {"Al": 16.28, "O": 66.78, "Ta": 16.94}, "how_its_cells_were_made": "The learned potential PET-MAD-S 1.6 cooled 6 melts of about 102 atoms (starting temperature 3900 to 4300 K) at 85 to 94 K/ps, with its pressure corrected to DFT's, to 45% of their starting temperature, and then to 300 K in a few ps. VASP, in r²SCAN+rVV10 without spin, then relaxed each glass's atoms and volume at 0 K. Springs kept the hot anions from pairing. So fast a quench leaves more disorder than a real glass has, and the composition may really crystallise or unmix.", "cell": "Number 3 of 6. One cell's values scatter about the glass's.", "atoms_in_the_cell": {"Al": 17, "O": 68, "Ta": 17}, "structure": {"method": "A learned potential's quench, last relaxed in r²SCAN+rVV10 by our DFT code.", "cubic_cell_side_angstrom": 11.121, "positions_angstrom": {"Al": [[6.83, 4.04, 5.07], [4.27, 4.88, 10.57], [0.36, 9.76, 5.97], [1.37, 3.44, 10.7], [5.26, 4.42, 7.83], [7.17, 9.98, 3.89], [1.54, 2.98, 2.73], [8.78, 0.85, 1.69], [7.25, 0.61, 10.05], [7.94, 2.8, 7.76], [0.42, 0.66, 4.26], [8.31, 3.97, 2.33], [4.14, 7.36, 8.26], [2.12, 6.4, 9.89], [10.07, 9.41, 2.8], [5.53, 0.36, 1.2], [10.98, 6.04, 2.99]], "O": [[3.91, 8.04, 1.29], [7.6, 10.69, 5.5], [2.37, 5.49, 5.26], [5.21, 8.71, 8.61], [10.8, 10.15, 4.2], [1.28, 9.78, 1.78], [1.55, 7.35, 0.17], [3.72, 4.03, 7.03], [7.64, 2.25, 9.46], [3.55, 0.93, 8.39], [7.29, 0.65, 0.76], [9.68, 10.31, 1.3], [9.26, 3.81, 8.53], [0.22, 4.21, 2.78], [6.8, 10.95, 8.34], [7.29, 8.3, 6.63], [5.98, 8.8, 4.55], [1.77, 2.44, 0.91], [1.23, 0.05, 10.51], [6.82, 4.31, 3.14], [1.25, 2.91, 9.0], [4.84, 4.78, 1.11], [9.94, 9.82, 6.83], [3.18, 3.55, 3.07], [1.45, 0.06, 5.5], [6.95, 5.87, 5.26], [1.48, 10.3, 7.64], [3.67, 0.16, 1.24], [6.46, 7.18, 2.22], [8.9, 11.06, 9.9], [8.55, 1.52, 6.78], [6.69, 2.23, 4.72], [2.46, 4.77, 10.75], [5.4, 6.2, 7.48], [3.57, 1.79, 5.56], [5.21, 3.97, 9.47], [8.47, 7.93, 0.38], [8.26, 0.13, 3.29], [4.96, 4.11, 4.63], [10.45, 7.7, 2.37], [3.85, 7.68, 6.42], [10.58, 5.73, 4.67], [3.38, 9.91, 9.93], [0.14, 3.96, 6.59], [10.32, 1.78, 4.74], [4.61, 6.83, 4.18], [5.36, 2.01, 1.93], [8.02, 4.11, 0.58], [1.6, 6.72, 3.04], [4.39, 10.35, 6.71], [3.93, 6.39, 9.72], [1.21, 8.24, 5.64], [1.39, 2.99, 4.63], [3.13, 8.72, 3.57], [8.44, 8.78, 8.93], [5.53, 0.15, 10.45], [5.83, 10.07, 2.47], [9.15, 5.57, 2.42], [0.82, 5.82, 8.8], [8.79, 2.37, 2.75], [11.05, 8.92, 9.92], [10.79, 4.09, 10.56], [1.12, 1.17, 2.77], [9.71, 1.81, 0.4], [8.73, 3.68, 5.04], [2.33, 7.87, 8.69], [8.4, 8.73, 3.3], [6.68, 3.74, 6.97]], "Ta": [[9.35, 9.37, 10.46], [3.21, 3.71, 5.28], [8.32, 1.45, 4.83], [9.06, 3.17, 10.54], [10.66, 3.88, 4.81], [1.65, 9.56, 9.31], [2.08, 8.07, 1.78], [2.65, 7.31, 4.97], [0.07, 4.21, 8.42], [5.9, 7.2, 5.84], [8.31, 7.25, 2.08], [4.85, 10.51, 8.79], [4.98, 8.29, 2.89], [3.03, 0.42, 6.68], [5.06, 3.69, 2.56], [8.12, 9.84, 7.26], [1.9, 0.41, 1.07]]}}, "density": {"method": "The volume that VASP's r²SCAN+rVV10 gave after the learned potential's quench.", "known_error": "It was 4% from the measured density (root mean square) in 45 oxide glasses and dense films.", "g_per_cm3": 5.58}, "thermal_conductivity": {"method": "Calculated by the harmonic theory of Allen and Feldman, in r²SCAN+rVV10 without spin, by our plane-wave PAW DFT code. That relaxed the cell's atoms again at its volume, to 0.003 eV/Å, and found its force constants by perturbation theory, at 500 eV and Γ. They were interpolated to 4×4×4 wavevectors, with the long-ranged forces of the Born charges. A mode's diffusivity sums its couplings to the others by the heat flux, and we gave that sum's delta function a Gaussian's standard deviation of 1.3 meV, which is four spacings of the lower half of the modes. The modes have Bose–Einstein statistics, and the structure is frozen at every temperature. Anharmonicity, the long free paths of sound waves, any electrons' heat and a film's interfaces are left out.", "known_error": "It usually reads low, and it failed its check on films. For about 55 bulk oxide glasses at room temperature, it gave a median 0.8 of the measured value, and 0.65 to 1.1 for eight in ten. About a quarter of those were measured as diffusivities, which we multiplied by our own heat capacities. For 19 oxide and nitride films the median was 0.8 too, but that range was 0.5 to 1.6, and it predicted the changes between one laboratory's films no better than assuming none. In–Zn and In–Ga–Zn oxides read 0.45 to 0.75, and no oxide of Hf or Zr could be checked. Other temperatures are nearly unchecked, and the cold values can be much lower still, as Si₃N₄'s was at 100 K.", "at_300_k_w_per_m_k": 0.669, "along_x_y_and_z_at_300_k_w_per_m_k": [0.66, 0.644, 0.701], "by_temperature_w_per_m_k": {"100 K": 0.311, "150 K": 0.438, "200 K": 0.536, "250 K": 0.611, "300 K": 0.669, "400 K": 0.746, "500 K": 0.793, "600 K": 0.822}}, "dielectric_response": {"method": "Perturbation theory in r²SCAN+rVV10 by our DFT code, on a shifted 2×2×2 mesh, with the ions' part from the harmonic modes at Γ. One soft mode can dominate that part in a cell.", "known_error": "These weren't themselves checked against measurements. In 356 oxide cells both constants were a median 2% above those of a method in VASP, whose static constant erred by about 25% against measured oxides. That one was 1.6 to 1.8 times too high for five of nine films with much La or Zr, and only 0.4 to 0.6 of the four highest measured constants, those of Nb₂O₅, SrTa₂O₆, LaLuO₃ and a bismuth borate.", "electronic_dielectric_constant": 3.33, "static_dielectric_constant": 10.2, "mean_born_charges_e": {"Al": 3.06, "O": -2.05, "Ta": 5.15}}, "run_times": ["r²SCAN+rVV10 relaxation, perturbation theory with a field and Allen–Feldman sums in our DFT code (102 atoms): 477 s on 16 vCPUs (AMD EPYC)."]}